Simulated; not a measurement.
{"material": "amorphous Ge₃₀As₅Se₆₅", "family": "infrared chalcogenide glasses", "design": {"base": "Se", "second": "Ge", "second_percent": 30, "third": "As", "third_percent": 5, "fourth": null, "fourth_percent": 0}, "nominal_atomic_percent": {"As": 5.0, "Ge": 30.0, "Se": 65.0}, "method": "One cell of this glass, which learned potentials quenched from the melt and DFT then relaxed. One cell's values scatter about the glass's. The melts were cooled under a load, which was chosen to bring six trial glasses near their measured densities. So fast a quench leaves more disorder than a real glass has, and the composition may really crystallise or unmix. VASP then calculated the cells in r²SCAN+rVV10 at one k-point, without spin. A cell counts as relaxed if no force is over 0.15 eV/Å. A learned potential proposes how the ions follow a strain or a field, and directions in which it slides are pinned. That can leave one cell's modulus a fifth too high. The moduli are Voigt's averages, an upper bound. Neighbours are counted within 0.4 Å of the sum of their covalent radii but not across four-membered rings, and their means are over the atoms. The mean bond length averages each kind of bond's median. The formation energy is from the elements' crystals and molecules, whose runs had their own cutoff and k-meshes, with no correction. The electrons' responses are plain r²SCAN's. The spectrum is of independent electrons on a finer mesh, with the empty bands raised by HSE06's shift. Tauc's line is fitted where α is 100,000 to 400,000 per cm. The index is at 1550 nm, from that spectrum alone. The index leaves out the defects' absorption, below the Tauc gap or under 0.25 eV in r²SCAN. A nearly gapless cell's index can be a fifth from the others'.", "check_against_measurements": {"summary": "Against measurements on chalcogenide films and glasses, this method's mean error, and its root-mean-square error in a change, were: density 3% low and 4% (32 cases, and 1 with no value); Young's modulus 14% low and 20% (32 cases); index 7% high and 11% (18 cases); dielectric constant κ 4% high and 24% (8 cases, and 2 with no value); Tauc gap 22% low and 29% (27 cases). Over amorphous materials of all sorts, they were 1% high and 2% for 50 bond lengths, and 1% high and 13% for 53 coordination numbers. Between like materials the Tauc gap did no better than predicting no change. There were too few cases to judge dielectric constant κ. No formation energy or thermal conductivity was compared.", "properties": {"density": {"bar": "met", "least_change_taken_as_resolved": "10%"}, "Young's modulus": {"bar": "missed, with an error in a change of 20%, against a bar of 13% and 44% for predicting no change", "least_change_taken_as_resolved": "22%"}, "refractive index": {"bar": "missed, with an error in a change of 11%, against a bar of 3.5% and 22% for predicting no change", "least_change_taken_as_resolved": "13%"}, "mean bond length": {"bar": "missed, with an error in a change of 2.7% among films, against a bar of 2% and 22% for predicting no change", "least_change_taken_as_resolved": "4%"}, "mean coordination number": {"bar": "missed, with an error in a change of 13% (15% among films), against a bar of 10% and 69% for predicting no change", "least_change_taken_as_resolved": "17%"}}, "failed": {"Tauc gap, between like materials": "an error in a change of 29%, against a bar of 9% and 24% for predicting no change"}}, "atoms_in_the_cell": {"As": 4, "Ge": 30, "Se": 64}, "density_g_per_cm3": 4.169, "youngs_modulus_gpa": 16.293, "mean_coordination": 2.653, "mean_bond_length_angstrom": 2.385, "formation_energy_ev_per_atom": -0.181, "static_dielectric_constant": 9.177, "refractive_index": 2.531, "tauc_gap_ev": 1.454, "bulk_modulus_gpa": 10.243, "shear_modulus_gpa": 6.597, "electronic_dielectric_constant": 6.351, "hse06_gap_between_levels_at_gamma_ev": 0.787, "failures": [], "structure_from_the_learned_potential": {"cubic_cell_side_angstrom": 14.391, "positions_angstrom": {"As": [[7.642, 11.622, 2.352], [0.61, 1.882, 5.12], [4.614, 9.879, 1.262], [11.687, 1.772, 7.98]], "Ge": [[5.521, 8.302, 8.412], [4.463, 0.694, 11.073], [10.664, 3.728, 1.736], [2.436, 7.819, 2.208], [5.544, 6.937, 11.054], [0.305, 11.494, 6.069], [7.811, 13.878, 11.068], [2.41, 7.512, 12.905], [8.756, 8.27, 2.81], [5.839, 13.162, 8.439], [6.74, 0.756, 2.95], [11.157, 9.176, 12.362], [1.473, 1.296, 13.098], [8.761, 7.778, 9.992], [13.437, 9.806, 8.979], [12.293, 2.129, 14.186], [4.083, 2.954, 3.259], [9.422, 5.899, 5.262], [9.318, 2.736, 5.35], [1.178, 4.475, 10.903], [3.993, 11.3, 6.919], [9.817, 6.87, 0.37], [13.515, 11.143, 2.609], [13.059, 13.76, 3.752], [11.544, 7.937, 7.741], [0.38, 11.045, 12.934], [4.905, 1.858, 0.05], [10.335, 1.051, 11.251], [0.538, 3.196, 8.223], [2.068, 4.942, 4.416]], "Se": [[13.417, 9.364, 11.385], [2.621, 3.465, 9.261], [0.699, 11.348, 8.441], [0.644, 12.98, 2.701], [12.823, 4.219, 0.841], [0.22, 4.185, 5.907], [11.291, 10.265, 8.15], [8.246, 1.736, 10.411], [4.509, 0.706, 3.834], [13.827, 9.77, 4.578], [8.24, 13.529, 3.75], [4.772, 7.61, 2.236], [11.325, 6.888, 12.951], [13.47, 4.132, 9.773], [4.842, 6.097, 8.938], [11.49, 12.439, 2.578], [1.206, 6.791, 0.447], [1.296, 6.821, 10.926], [1.294, 3.674, 13.121], [10.997, 7.636, 5.472], [7.969, 12.489, 9.181], [11.703, 0.012, 9.557], [2.128, 0.1, 11.157], [3.984, 11.897, 9.213], [9.653, 13.558, 12.545], [7.604, 2.867, 3.689], [13.496, 9.76, 0.525], [7.853, 8.343, 7.858], [2.87, 0.703, 0.55], [4.975, 2.708, 12.226], [10.18, 0.761, 6.338], [4.11, 8.951, 6.618], [10.979, 7.49, 2.344], [11.401, 10.695, 14.191], [7.766, 6.162, 11.405], [7.557, 6.572, 4.033], [6.758, 0.46, 0.604], [2.349, 10.166, 2.105], [8.85, 4.727, 0.627], [11.254, 2.971, 12.246], [5.175, 1.04, 8.821], [1.754, 3.283, 2.725], [5.911, 12.483, 6.189], [9.183, 9.799, 11.272], [10.617, 1.387, 1.358], [2.422, 12.311, 5.426], [4.273, 4.486, 5.094], [1.276, 7.133, 4.198], [14.113, 1.044, 7.43], [8.684, 10.253, 4.054], [10.752, 6.585, 9.475], [8.878, 4.4, 7.015], [8.0, 8.411, 0.548], [12.893, 13.057, 6.028], [2.504, 9.876, 12.649], [4.52, 6.432, 13.109], [5.321, 11.423, 2.969], [5.711, 13.339, 12.085], [10.919, 4.213, 4.161], [5.385, 9.25, 10.58], [13.774, 0.32, 13.788], [13.044, 1.724, 3.751], [13.908, 7.766, 7.863], [5.195, 3.833, 1.368]]}}, "structure_relaxed_by_dft": {"cubic_cell_side_angstrom": 14.423, "positions_angstrom": {"As": [[7.615, 11.713, 2.284], [0.865, 1.795, 5.317], [4.554, 10.119, 1.197], [11.293, 2.114, 8.131]], "Ge": [[5.497, 8.432, 8.295], [4.391, 0.644, 11.107], [10.62, 3.802, 1.671], [2.488, 7.806, 2.281], [5.369, 6.956, 10.886], [0.328, 11.482, 5.992], [7.769, 13.888, 11.227], [2.295, 7.383, 12.957], [8.791, 8.352, 2.614], [5.85, 13.21, 8.492], [6.711, 0.762, 2.893], [11.403, 9.216, 12.234], [1.4, 1.227, 13.205], [8.736, 8.003, 9.968], [13.479, 9.586, 8.879], [12.27, 2.099, 14.236], [4.082, 2.998, 3.179], [9.284, 5.986, 5.085], [9.126, 2.787, 5.3], [1.067, 4.427, 11.13], [3.987, 11.402, 6.835], [9.834, 6.936, 0.15], [13.764, 11.628, 2.374], [13.063, 14.001, 4.169], [11.46, 7.815, 7.631], [0.766, 10.696, 14.411], [4.85, 1.745, 0.03], [10.392, 0.901, 11.246], [1.088, 2.97, 8.43], [2.172, 4.981, 4.531]], "Se": [[13.509, 9.81, 11.225], [2.889, 3.769, 9.714], [0.871, 10.923, 8.259], [0.708, 13.613, 3.114], [12.816, 4.215, 0.83], [0.55, 4.109, 6.196], [11.392, 10.158, 7.93], [8.26, 1.672, 10.493], [4.49, 0.749, 3.805], [14.006, 9.986, 4.341], [8.232, 13.584, 3.692], [4.807, 7.762, 1.877], [11.231, 6.861, 12.687], [13.696, 3.571, 9.791], [5.048, 6.138, 8.651], [11.607, 12.823, 2.794], [1.283, 6.659, 0.609], [0.659, 6.74, 11.344], [1.26, 3.588, 13.338], [10.833, 7.736, 5.369], [7.917, 12.481, 9.32], [11.756, 0.217, 9.403], [2.038, 0.131, 11.19], [3.954, 11.936, 9.161], [9.588, 13.465, 12.68], [7.601, 2.894, 3.456], [13.623, 8.814, 0.297], [7.813, 8.828, 7.919], [2.828, 0.617, 0.602], [4.936, 2.624, 12.278], [9.914, 0.923, 6.41], [4.214, 9.066, 6.428], [10.974, 7.466, 2.165], [11.802, 10.362, 14.271], [7.635, 6.508, 11.474], [7.465, 6.748, 3.833], [6.72, 0.371, 0.567], [2.293, 10.209, 2.207], [8.846, 4.799, 0.467], [11.27, 2.898, 12.264], [5.145, 1.05, 8.891], [1.771, 3.449, 2.764], [5.961, 12.608, 6.218], [9.431, 9.97, 11.169], [10.599, 1.45, 1.432], [2.438, 12.449, 5.382], [4.455, 4.554, 4.957], [1.4, 7.197, 4.334], [0.957, 0.824, 7.582], [8.873, 10.351, 3.844], [10.418, 6.485, 9.257], [8.645, 4.561, 6.848], [8.041, 8.534, 0.358], [13.082, 13.111, 6.377], [2.604, 9.676, 12.914], [4.233, 6.001, 12.725], [5.345, 11.401, 3.089], [5.595, 13.296, 12.125], [10.786, 4.269, 4.096], [4.919, 9.24, 10.461], [13.754, 0.247, 13.916], [12.99, 1.907, 4.582], [13.771, 7.411, 7.923], [5.185, 3.774, 1.245]]}}, "run_times": ["melt and quench on a learned NEP in LAMMPS, and an anneal on PET-MAD-S 1.6, 6 runs (98 to 102 atoms): 719 to 1,401 s each on 4 vCPUs (AMD EPYC, Intel Xeon).", "r²SCAN+rVV10 relaxation in VASP, 6 runs (98 to 102 atoms): 977 to 2,250 s each on 16 vCPUs (AMD EPYC, Intel Xeon).", "r²SCAN response to a field in VASP, 4 runs (98 to 102 atoms): 1,340 to 2,657 s each on 16 vCPUs (AMD EPYC, Intel Xeon).", "r²SCAN+rVV10 force constants in VASP, 4 runs (98 to 102 atoms): 529 to 784 s each on 16 vCPUs (AMD EPYC, Intel Xeon).", "r²SCAN+rVV10 elastic constants in VASP, 6 runs (98 to 102 atoms): 782 to 1,178 s each on 16 vCPUs (AMD EPYC, Intel Xeon).", "HSE06 levels in VASP, 4 runs (98 to 102 atoms): 147 to 254 s each on 16 vCPUs (AMD EPYC, Intel Xeon).", "r²SCAN optical spectrum in VASP, 4 runs (98 to 102 atoms): 364 to 695 s each on 16 vCPUs (AMD EPYC, Intel Xeon)."]}